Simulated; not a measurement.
{"formula": "KAg2YBr6", "space_group": "R3", "property": "band gap", "method": {"name": "HSE06, without phonons or spin–orbit coupling, but for the values that name the coupling", "program": "dft", "known_error": "In our tests on 80 compounds of Cu or Ag, HSE06 missed the measured gap by 0.35 eV on average, and was usually too narrow."}, "notes": ["HSE06's band edges were sought on its k-mesh, at points where the ground state's bands lie at or near their edges, and where its own levels pointed to a narrower gap. So a place that symmetry doesn't fix is usually taken from those bands, and is only rough.", "Coordinates of k are in the reciprocal axes of the conventional cell."], "values": {"band_gap_eV": 3.42, "gap_type": "indirect, but nearly direct", "valence_top_at": "zone-boundary point k = (0, 0.5, 1)", "conduction_bottom_at": "Γ", "least_direct_gap_eV": 3.45, "least_direct_gap_at": "near k = (0, 0.01, 0.14)", "band_gap_with_spin_orbit_eV": 3.4}, "structure": {"cell": {"a": 7.262, "c": 20.064}, "sites": [["K", "3a", 0, 0, 0], ["Ag", "3a", 0, 0, 0.1858], ["Ag", "3a", 0, 0, 0.7022], ["Y", "3a", 0, 0, 0.5162], ["Br", "9b", 0.0033, 0.3307, 0.4424], ["Br", "9b", 0.0668, 0.7249, 0.2705]], "relaxed_in": "r²SCAN+rVV10", "starting_structure": "a calculated one from the Alexandria database"}, "ground_state": {"method": "r²SCAN+rVV10", "program": "dft", "energy_above_hull_meV_per_atom": 41, "band_gap_eV": 2.61, "magnetic_order": "none"}, "notes_on_the_results": {"notes": ["The gap with spin–orbit coupling is HSE06's, less the 0.02 eV that the coupling takes from the gap in r²SCAN on this structure."]}, "run_times": {"this_property": ["HSE06 single point with band energies (10 atoms, 50 k-points, bands at 4 k-points): 44 s on 16 vCPUs (Intel Xeon).", "r²SCAN single point, 2 runs (10 atoms): 11 s (50 k-points) and 20 s (5×5×5 k-mesh) on 4 vCPUs (Intel Xeon).", "r²SCAN single point with band energies, 4 runs (10 atoms, 50 k-points): from 13 s (bands at 19 k-points) to 33 s (bands at 31 k-points) on 4 vCPUs (Intel Xeon), summing to 82 s.", "r²SCAN+SOC single point with band energies (10 atoms, 50 k-points, with a search for the band edges over many further k-points): 41 s on 16 vCPUs (Intel Xeon).", "Together these used 30 vCPU-minutes.", "Of these, the runs added for a study of the band edges with spin–orbit coupling (methods run: r²SCAN, r²SCAN+SOC) used 18 vCPU-minutes.", "A calculation may also rest on runs that weren't added for it."]}}